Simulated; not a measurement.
{"what": "Modifying a surface, as before an etch: added HCl, on GaN(0001), with NH₂ on three in four of the top Ga atoms and NH₃ on the rest", "coverage": "2 HCl molecules in the cell, which is 1.9 per nm², or 1/6 for each (1×1) cell of the unreconstructed face", "series": "The coverage changes, through 1, 2, 4, 6 and 8 in the cell.", "method": "Plane-wave PAW DFT in our DFT code, with a smooth cutoff centred on 570 eV, a Γ-centred 2×2 mesh, a dipole correction, and Gaussian smearing of 0.02 eV, extrapolated to zero. Slabs and gases were relaxed in r²SCAN+rVV10. RPBE, rev-vdW-DF2 and HSE06 are single points on the r²SCAN+rVV10 structures and lattice, and of those only rev-vdW-DF2 has dispersion. The cell keeps the untreated lattice, so a modified layer can be strained. Energies have no zero-point, thermal or spin–orbit terms, and none is a barrier. Each slab's energy had a search for lower electronic states, spin-polarised ones included (a lighter one in HSE06). Each gas is the lowest of a few shapes, in each functional's own lowest spin, which needn't be the measured ground state.", "starting_surface": "Ga₄₈H₃₆N₆₀, over 104.9 Å². The slab was cut from the bulk crystal, with 4 bilayers, and H on three in four of the back's N atoms, which fills its bands. The lowest 2 bilayers and those H are held. The best arrangements from annealing with the learned potential PET-MAD-S were at most 0.01 eV lower in DFT. The slab is undoped, so the field of the crystal's spontaneous polarisation isn't screened by carriers.", "search": "Basin hopping with short anneals, on the learned potentials PET-MAD-XS and PET-MAD-S (1.6), which have no spin, tried 4,562 structures, with the added atoms on the surface, in its bonds and beneath it. From the lowest, 400 more were tried on another learned potential. The lowest structures on like materials, at a neighbouring coverage (after a further search) and with other added elements were also tried here, first on a learned potential. The surface's own atoms could move, but none was added or lost. A structure didn't count if a molecule had come off (but for a hydride that hydrogen bonds hold), if two like added atoms had bonded, if one lay among the held atoms, or if it stood over 6 Å above the starting top. DFT calculated 20 of them and relaxed 17, with PET-MAD-S choosing the optimiser's steps. The lowest in this cell needn't be the real surface's form, nor one that it can reach.", "known_errors": "This surface's values haven't been checked against measurements. On elemental metals, r²SCAN+rVV10 overbound 14 measured adatoms by a mean 12% of their bonds (0.41 eV), and RPBE erred by 5%. Against nine measured enthalpies of reactions among main-group gases, the bare electronic energies were off by a mean 2% (0.16 eV) in r²SCAN+rVV10, 8% in RPBE, 5% in rev-vdW-DF2 and 2% in HSE06. Against four of tungsten's fluorides, which also lack spin–orbit coupling, r²SCAN+rVV10 overbound by a mean 7% (0.9 eV). Removal energies haven't been checked against measurements, and aren't etch rates. They can jump by several eV between coverages, with how well the hole heals. Of about 1,600 whose remaining atoms another calculation also reached, a fifth were over 10% lower with the rest in its lowest known form. RPBE's removal energies can be far below the others'. In one test each on Si, TiN and HfO₂, relaxing the slabs in RPBE at its own volume raised them by 1, 5 and 19% (up to 0.65 eV), which closed under a fifth of that difference. A second search, twice as hard and from another seed, ended over 0.05 eV a cell above or below the first in 3 of 78 plain overlayers, and in 33 of 76 rebuilt layers. Those 33 differed by a median 3% of the mean reaction energy (0.04 eV), and four by over 10%. On the same structures and one k-point, VASP differed from our DFT code by a mean 0.7% in both 173 reaction energies (0.01 eV) and 100 removal energies (0.03 eV). Lower structures can still have been missed. A rebuilt layer's shift of levels depends on the structure that its search ended in, which all the methods share. In 76 such layers a second search moved it by a mean 22% (0.24 eV) in r²SCAN+rVV10, and by up to 2 eV, with a change of sign. It moved 78 plain overlayers' shifts by a mean 4%, and seven of those by 0.05 to 0.5 eV.", "lowest_structure_in_r²SCAN+rVV10": "Back bonds broken in the cell: 3. Added atoms that lie beneath a neighbour, other than H on N, O or a halogen: 0. Atoms other than H, N, O, S and halogens that lie over 1.2 Å from the starting places that they best match: 1 Ga (up to 4.7 Å; 1 lifted by over 1.5 Å, and at most 2.7). Still whole: 0 of the 2 HCl. New bonds to the starting surface's terminal groups aren't counted, though those can take part.", "reaction_energies_eV (negative is downhill)": [{"reaction": "HCl(g) → HCl(surface, split or whole)", "mean_from_the_starting_surface": {"r²SCAN+rVV10": -1.59, "RPBE": -1.15, "rev-vdW-DF2": -1.46, "HSE06": -1.45}, "methods_on_its_sign": "they agree", "mean_from_1_to_2_in_the_cell": {"r²SCAN+rVV10": -1.6, "RPBE": -1.17, "rev-vdW-DF2": -1.49, "HSE06": -1.4}}], "taking_off_an_atom": {"about": "The energy to take one atom of the surface into the gas, alone or with ligands from within 5 Å. PET-MAD-S ranked up to 12 unlike atoms that have enough within that reach, mostly with only their own and the nearest others, and DFT relaxed what the easiest of those left behind. That had no further search, so each value is an upper bound on its reaction's energy in this cell. A lone atom was taken from a modified site. Bonds and moves are net changes, since a like atom can drop into the hole. Only these products were tried.", "from_this_surface": [{"leaves_as": "NH₃(g)", "its_unpaired_electrons_in_r²SCAN+rVV10": 0, "energy_eV": {"r²SCAN+rVV10": 0.5, "RPBE": 0.14, "rev-vdW-DF2": 0.46, "HSE06": 0.32}, "methods_on_the_sign": "they agree", "its_ligands": "It had 3 of its 3 ligands already.", "atoms_tried": 12, "largest_move_of_the_rest_Å": 0.29}]}, "the_modified_layer": {"about": "All in r²SCAN+rVV10, as means over each group. For the surface's own atoms, two numbers are the values before and after the modification. Bonds are judged by distance. A back bond joins two of the starting surface's atoms, other than H and terminal groups, and counts as broken once it's 25% longer or another atom has gone into it. ICOHP (more negative for a stronger covalent bond, and not a bond energy) and the bond order ICOBI come from our DFT code's own, still provisional projection, and compare only between bonds of the same elements. Bader's charges are left out where their basins are in doubt. Löwdin's depend on the projection, and show only trends.", "added_atoms": [{"atoms": "1 Cl, held by hydrogen bonds alone", "Bader_charge_e": -0.77, "Löwdin_charge_e": -0.6}, {"atoms": "1 Cl, bonded to 1 Ga", "height_over_those_Å": 2.18, "Bader_charge_e": -0.66, "Löwdin_charge_e": -0.33, "Cl–Ga": {"length_Å": 2.189, "ICOHP_eV": -6.69, "ICOBI": 0.84}}, {"atoms": "2 H, bonded to 1 N", "height_over_those_Å": 0.47, "Bader_charge_e": 0.36, "Löwdin_charge_e": 0.28, "H–N": {"length_Å": 1.018, "ICOHP_eV": -9.4, "ICOBI": 0.84}}], "lowest_and_highest_added_atom_over_the_starting_top_Å": [-2.65, 2.37], "mean_distance_to_the_nearest_like_added_atom_Å": {"H": 1.85, "Cl": 4.54}, "the_surface's_atoms": [{"atoms": "1 lifted Ga, bonded to 1 Cl of the added atoms", "rise_Å": 2.74, "Bader_charge_e": [1.68, 1.7], "change_of_Löwdin_charge_e": -0.02, "back_bonds_an_atom": {"before": 3.0, "kept": 0.0, "broken": 3.0}}, {"atoms": "2 N, bonded to 1 H of the added atoms", "rise_Å": -0.01, "Bader_charge_e": [-1.66, -1.49], "change_of_Löwdin_charge_e": 0.03, "back_bonds_an_atom": {"before": 4.0, "kept": 3.0, "broken": 1.0}, "kept_back_bonds": {"to": "Ga", "length_Å": [1.949, 1.951], "ICOHP_eV": [-5.65, -5.56], "ICOBI": [0.662, 0.64]}}], "broken_back_bonds_in_the_cell": 3, "held_by_hydrogen_bonds_alone": {"NH₃": 1, "Cl⁻": 1}}, "levels_eV": {"about": "The edges are the highest filled and lowest empty levels on the mesh, from the vacuum over the top face. The whole slab's are often states of its untreated back, so the upper half's take only levels with a third or more of their weight above about the starting slab's middle, and can jump by 1 eV or more as a level crosses that share. They are a thin slab's, which may be surface states, and aren't the bulk's ionisation energy or electron affinity.", "edges": {"r²SCAN+rVV10": {"before": {"whole_slab": [-5.29, -2.61], "upper_half": [-5.29, -1.78]}, "after": {"whole_slab": [-5.87, -3.35], "upper_half": [-5.87, -2.45]}}, "HSE06": {"before": {"whole_slab": [-5.84, -2.39], "upper_half": [-5.84, -1.61]}, "after": {"whole_slab": [-6.5, -3.16], "upper_half": [-6.5, -2.3]}}}, "rise_of_the_vacuum_level_over_the_held_atoms'_potential": {"r²SCAN+rVV10": 0.76, "RPBE": 0.77, "rev-vdW-DF2": 0.72, "HSE06": 0.79}}, "other_structures": {"others_that_r²SCAN+rVV10_relaxed_to_within_0.01_to_0.2_eV_a_cell": 1, "some_with_other_sites_or_bonds (which needn't be the next lowest)": [{"r²SCAN+rVV10_energy_above_this_one_eV_a_cell": 0.3, "added_atoms": "2 H bonded to 1 N; 1 Cl bonded to 1 Ga; 1 Cl held by hydrogen bonds alone. Broken bonds of the surface's own: 0."}]}, "structure": {"about": "Relaxed in r²SCAN+rVV10, in Cartesian Å, and without its 69 deepest atoms.", "cell": [[11.006, 0.0, 0.0], [-5.503, 9.531, 0.0], [0.0, 0.0, 31.0]], "added": ["Cl 8.30 1.58 16.20", "Cl 4.62 8.00 13.43", "H 5.66 7.95 11.19", "H 4.05 7.01 11.19"], "others": ["H 5.41 4.25 16.35", "H 4.56 2.87 16.28", "H 6.19 2.83 16.25", "N 5.38 3.34 15.90", "Ga 8.20 1.79 14.02", "H 4.82 4.14 13.94", "H 5.15 2.13 13.80", "H -1.61 4.51 13.78", "H 6.56 3.51 13.75", "H -0.48 0.96 13.74", "H 1.72 7.22 13.73", "H 3.78 1.28 13.71", "H 2.40 5.77 13.71", "H -0.44 7.21 13.71", "H -2.86 9.13 13.69", "H -0.89 8.78 13.69", "H -4.46 9.29 13.69", "H 6.45 0.10 13.68", "H 6.59 6.79 13.68", "H 2.48 8.91 13.67", "H -0.12 5.28 13.66", "H 4.45 5.70 13.66", "H 1.05 3.63 13.63", "H 7.50 5.37 13.62", "H 1.91 2.16 13.58", "H -2.72 6.89 13.56", "H 2.74 3.67 13.56", "H -0.62 2.63 13.54", "N 1.90 0.19 13.33", "N 1.62 6.30 13.33", "N 7.40 0.15 13.32", "N -1.11 7.86 13.31", "N 4.31 4.76 13.31", "N -3.57 6.35 13.30", "N 7.46 3.33 13.30", "N 4.70 1.38 13.30", "N 10.00 1.71 13.29", "N -0.72 4.54 13.29", "N 1.89 3.15 13.28", "Ga 1.77 6.35 11.45", "Ga 4.58 4.70 11.44", "Ga 1.89 0.05 11.44", "Ga -0.93 7.94 11.42", "Ga 4.60 1.57 11.42", "Ga 7.33 3.21 11.41", "Ga -0.90 4.75 11.41", "Ga 7.28 0.03 11.37", "Ga -0.91 1.65 11.35", "Ga -3.62 6.31 11.33", "Ga 1.84 3.18 11.30", "H 4.05 8.86 11.17", "N 0.91 7.95 10.75", "N 6.40 4.78 10.74", "N -1.82 9.53 10.73", "N 0.91 1.58 10.73", "N 6.42 1.62 10.72", "N -1.81 6.33 10.72", "N 3.59 6.23 10.72", "N 3.68 3.15 10.72", "N -4.45 7.95 10.72", "N 0.92 4.76 10.72", "N 9.16 3.19 10.71", "N 9.11 0.11 10.71", "Ga 0.91 7.94 8.81", "Ga -1.83 9.53 8.80", "Ga 6.41 4.77 8.79", "Ga 6.42 1.60 8.79", "Ga 3.66 6.35 8.79", "Ga -1.82 6.35 8.79", "Ga 3.68 3.17 8.79", "Ga 0.92 1.58 8.79", "Ga 0.92 4.77 8.78", "Ga 9.16 3.19 8.78", "Ga -4.58 7.95 8.77", "Ga 3.67 9.53 8.76"]}, "run_times": ["r²SCAN+rVV10 relaxation of the starting surface in our DFT code, with other functionals' single points (144 atoms): 469 s on 16 vCPUs (AMD EPYC).", "r²SCAN+rVV10 relaxations of a gas in our DFT code, with other functionals' single points, 2 runs (2 to 4 atoms): 56 to 291 s each on 8 vCPUs (AMD EPYC).", "relaxations with the treatment undone, on the learned potential PET-MAD-S (1.6): 27 s on 16 vCPUs (AMD EPYC 9755).", "HSE06 single points in our DFT code, from r²SCAN+rVV10's states, 2 runs (144 to 148 atoms): 39 to 67 s each on one H100.", "basin hopping on the learned potentials PET-MAD-XS and PET-MAD-S (1.6), 5 runs (148 atoms): 1,562 to 2,779 s each on 16 vCPUs (AMD EPYC, Intel Xeon).", "random changes to structures, with no calculation, 2 runs: 10 to 13 s each on 4 vCPUs (AMD EPYC).", "relaxations with a learned potential, and not DFT, 7 runs (148 atoms): 1 to 36 s each on one shared H100.", "r²SCAN+rVV10 relaxations of a coverage's candidates in our DFT code, with other functionals' single points (148 atoms): 5,577 s on 16 vCPUs (Intel Xeon).", "r²SCAN+rVV10 relaxations of the surfaces that products leave behind, in our DFT code, with other functionals' single points (144 atoms): 815 s on 16 vCPUs (Intel Xeon)."]}